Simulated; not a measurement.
{"formula": "Pb3(PO4)2", "space_group": "C2/c", "property": "phonon spectrum", "method": {"name": "harmonic phonons by finite displacements in r²SCAN+rVV10", "program": "The DFT code for the forces and phonopy 4.13 for the interpolation, with our own scripts for the force constants and sums", "known_error": "In our tests of r²SCAN on insulators without moments, the highest optical frequency at Γ, without any longitudinal shift, was typically 1.3% from the measured one (91 crystals) and the entropy at 298 K 1.2% (62), with nine in ten within about 6 and 4%, but one soft polar mode was 30% too low."}, "notes": ["The force constants are from frozen waves at 6 distinct wavevectors, on a superlattice that is at least 11 Å across.", "The LO–TO splitting is from Born charges and ε∞ found by perturbation theory with r²SCAN.", "The optical frequencies at Γ are without the shift of the longitudinal modes.", "The sums over the modes are given whether or not the crystal survives to each temperature, and leave out anharmonicity and thermal expansion.", "An instability between the calculated wavevectors could be missed, as could a weak one to a uniform strain.", "The Debye temperature is that of a Debye spectrum with the same mean frequency, and can lie far from the usual one, which rests on the sound waves.", "The dispersion's lines are in the reciprocal axes of the conventional cell, and run from Γ up to the wave that doubles the primitive cell. A point with * is interpolated, which is least sure for the lowest branches, and can make a real mode imaginary. At ζ = 0 the longitudinal modes have their shift for that direction.", "Wavevectors q are in the reciprocal axes of the conventional cell.", "The vibrations are calculated without spin–orbit coupling, which can shift them with such heavy atoms.", "The remaining notes are on the crystal's structure and ground state.", "The gap in r²SCAN+rVV10 is typically 20 to 30% too narrow, by our tests.", "With spin–orbit coupling a gap in r²SCAN+rVV10 is usually too narrow, so it needn't be nearer the real one than the gap without."], "caution": "Some of these results are doubtful; see the notes after them.", "values": {"has_imaginary_modes": false, "highest_frequency_cm-1": 1106, "optical_frequencies_at_gamma_cm-1": [39, 42, 45, 56, 56, 60, 65, 66, 71, 71, 73, 78, 83, 86, 87, 88, 101, 114, 121, 127, 131, 134, 137, 143, 156, 158, 161, 162, 163, 165, 183, 190, 192, 206, 210, 219, 227, 230, 246, 379, 380, 381, 383, 405, 405, 408, 453, 518, 529, 532, 532, 534, 543, 546, 549, 554, 559, 570, 595, 923, 926, 926, 935, 953, 954, 965, 977, 991, 995, 996, 1011, 1018, 1020, 1022, 1058], "highest_longitudinal_frequency_at_gamma_cm-1": 1106, "frequencies_at_zone_boundary_cm-1": {"q = (0, 0, 1/2)": [27, 27, 39, 39, 44, 44, 54, 54, 58, 58, 64, 64, 74, 74, 83, 83, 92, 92, 100, 100, 116, 116, 138, 138, 142, 142, 152, 152, 161, 161, 170, 170, 175, 175, 190, 190, 210, 210, 230, 230, 256, 256, 379, 379, 386, 386, 406, 406, 427, 427, 525, 525, 532, 532, 543, 543, 552, 552, 558, 558, 584, 584, 923, 923, 932, 932, 959, 959, 980, 980, 994, 994, 1013, 1013, 1022, 1022, 1058, 1058], "q = (1/2, 1/2, 1/2)": [27, 33, 35, 39, 43, 48, 48, 55, 57, 59, 62, 63, 76, 80, 85, 89, 93, 94, 98, 101, 122, 123, 126, 126, 136, 141, 149, 151, 160, 164, 175, 177, 181, 190, 193, 199, 200, 209, 219, 222, 256, 262, 374, 381, 385, 391, 406, 421, 431, 447, 524, 524, 532, 535, 543, 546, 548, 553, 556, 572, 575, 582, 925, 926, 928, 929, 959, 961, 962, 962, 995, 1000, 1005, 1015, 1022, 1039, 1040, 1072], "q = (1, 0, 0)": [29, 33, 42, 42, 43, 45, 49, 51, 55, 58, 60, 71, 74, 82, 82, 88, 91, 93, 103, 109, 119, 123, 126, 129, 137, 138, 146, 159, 165, 166, 170, 175, 185, 185, 203, 207, 214, 218, 221, 230, 245, 263, 372, 377, 388, 390, 395, 415, 423, 439, 518, 524, 531, 533, 534, 546, 551, 552, 554, 573, 576, 589, 923, 925, 927, 932, 949, 958, 968, 976, 991, 993, 993, 1008, 1028, 1035, 1051, 1105], "q = (1/2, 1/2, 0)": [29, 30, 39, 40, 44, 45, 50, 52, 57, 58, 64, 66, 77, 79, 88, 90, 93, 100, 109, 111, 113, 123, 123, 134, 136, 138, 149, 155, 155, 164, 173, 174, 180, 182, 191, 195, 210, 213, 228, 232, 238, 254, 369, 388, 394, 397, 405, 414, 431, 438, 524, 527, 532, 536, 540, 549, 550, 555, 556, 570, 573, 580, 922, 929, 929, 931, 949, 956, 970, 986, 987, 999, 1003, 1013, 1023, 1032, 1051, 1063], "q = (1, 0, 1/2)": [35, 35, 40, 40, 45, 45, 50, 50, 58, 58, 69, 69, 78, 78, 92, 92, 94, 94, 104, 104, 114, 114, 125, 125, 137, 137, 155, 155, 169, 169, 175, 175, 184, 184, 200, 200, 215, 215, 229, 229, 252, 252, 377, 377, 390, 390, 414, 414, 423, 423, 522, 522, 531, 531, 543, 543, 550, 550, 569, 569, 575, 575, 923, 923, 930, 930, 962, 962, 971, 971, 991, 991, 1000, 1000, 1027, 1027, 1079, 1079]}, "dispersion_cm-1": {"(ζ, 0, 0)": {"ζ = 0": [0, 0, 0, 39, 42, 45, 55, 56, 60, 65, 66, 71, 71, 75, 78, 83, 86, 87, 88, 104, 121, 127, 129, 131, 137, 143, 156, 158, 161, 162, 163, 165, 183, 190, 190, 206, 209, 217, 219, 230, 246, 263, 379, 380, 381, 383, 405, 405, 408, 453, 519, 529, 532, 532, 536, 543, 546, 554, 559, 562, 570, 595, 923, 926, 928, 935, 953, 956, 965, 977, 991, 995, 996, 1011, 1018, 1020, 1058, 1105], "ζ = 1/2*": [19, 24, 34, 38, 45, 46, 49, 52, 56, 60, 63, 71, 76, 79, 80, 85, 85, 92, 97, 106, 120, 126, 129, 130, 138, 140, 147, 157, 162, 164, 168, 172, 184, 185, 198, 209, 212, 213, 222, 230, 246, 263, 374, 379, 385, 386, 398, 412, 414, 448, 519, 526, 532, 532, 535, 545, 548, 553, 557, 567, 572, 593, 923, 926, 927, 934, 951, 958, 967, 976, 991, 994, 995, 1013, 1023, 1025, 1055, 1105], "ζ = 1": [29, 33, 42, 42, 43, 45, 49, 51, 55, 58, 60, 71, 74, 82, 82, 88, 91, 93, 103, 109, 119, 123, 126, 129, 137, 138, 146, 159, 165, 166, 170, 175, 185, 185, 203, 207, 214, 218, 221, 230, 245, 263, 372, 377, 388, 390, 395, 415, 423, 439, 518, 524, 531, 533, 534, 546, 551, 552, 554, 573, 576, 589, 923, 925, 927, 932, 949, 958, 968, 976, 991, 993, 993, 1008, 1028, 1035, 1051, 1105]}, "(0, ζ, 0)": {"ζ = 0": [0, 0, 0, 39, 42, 45, 55, 56, 61, 65, 66, 71, 71, 73, 78, 86, 87, 88, 101, 114, 121, 123, 127, 134, 137, 143, 144, 158, 158, 161, 162, 165, 183, 186, 190, 192, 206, 219, 227, 230, 237, 268, 379, 380, 381, 384, 405, 405, 408, 453, 517, 529, 532, 534, 541, 543, 549, 551, 554, 570, 574, 595, 925, 926, 926, 935, 953, 954, 965, 991, 995, 996, 1005, 1018, 1020, 1022, 1034, 1083], "ζ = 1/2*": [29, 33, 36, 41, 46, 46, 47, 52, 53, 56, 66, 70, 75, 77, 89, 92, 96, 99, 108, 112, 118, 118, 123, 134, 137, 143, 149, 152, 155, 163, 171, 175, 180, 186, 189, 196, 209, 213, 225, 232, 238, 254, 368, 391, 392, 396, 404, 419, 427, 440, 523, 527, 534, 536, 538, 546, 555, 555, 557, 570, 573, 580, 922, 928, 929, 931, 949, 956, 968, 987, 987, 1000, 1008, 1014, 1020, 1031, 1054, 1057], "ζ = 1": [29, 33, 42, 42, 43, 45, 49, 51, 55, 58, 60, 71, 74, 82, 82, 88, 91, 93, 103, 109, 119, 123, 126, 129, 137, 138, 146, 159, 165, 166, 170, 175, 185, 185, 203, 207, 214, 218, 221, 230, 245, 263, 372, 377, 388, 390, 395, 415, 423, 439, 518, 524, 531, 533, 534, 546, 551, 552, 554, 573, 576, 589, 923, 925, 927, 932, 949, 958, 968, 976, 991, 993, 993, 1008, 1028, 1035, 1051, 1105]}, "(0, 0, ζ)": {"ζ = 0": [0, 0, 0, 39, 42, 46, 55, 56, 60, 65, 66, 71, 71, 74, 83, 86, 87, 88, 101, 114, 121, 127, 131, 131, 137, 143, 156, 157, 161, 162, 163, 163, 165, 183, 190, 206, 209, 219, 219, 230, 246, 262, 379, 380, 381, 383, 405, 405, 408, 453, 523, 529, 532, 532, 543, 546, 546, 554, 558, 559, 570, 595, 923, 926, 926, 935, 953, 965, 977, 981, 991, 996, 1011, 1018, 1020, 1021, 1058, 1058], "ζ = 1/4*": [15, 18, 30, 41, 41, 45, 52, 56, 56, 64, 65, 70, 73, 74, 82, 86, 87, 91, 98, 113, 115, 119, 133, 138, 139, 142, 155, 155, 159, 162, 166, 166, 170, 183, 189, 194, 212, 216, 224, 230, 250, 260, 379, 379, 384, 384, 405, 407, 411, 445, 524, 528, 532, 532, 543, 545, 548, 554, 558, 558, 575, 592, 922, 925, 928, 934, 955, 963, 978, 981, 992, 996, 1011, 1015, 1021, 1022, 1058, 1058], "ζ = 1/2": [27, 27, 39, 39, 44, 44, 54, 54, 58, 58, 64, 64, 74, 74, 83, 83, 92, 92, 100, 100, 116, 116, 138, 138, 142, 142, 152, 152, 161, 161, 170, 170, 175, 175, 190, 190, 210, 210, 230, 230, 256, 256, 379, 379, 386, 386, 406, 406, 427, 427, 525, 525, 532, 532, 543, 543, 552, 552, 558, 558, 584, 584, 923, 923, 932, 932, 959, 959, 980, 980, 994, 994, 1013, 1013, 1022, 1022, 1058, 1058]}}, "density_of_states": {"bin_width_cm-1": 100, "percent_of_modes": [23, 22, 8, 5, 5, 15, 0, 0, 0, 13, 7, 0]}, "mean_frequency_cm-1": 394, "mean_frequency_by_element_cm-1": {"Pb": 72, "P": 620, "O": 458}, "debye_temperature_of_the_mean_frequency_K": 756, "widest_gap_cm-1": 327, "branch_groups": [{"branches": 42, "range_cm-1": [0, 268], "kinetic_energy_percent": {"O": 48, "Pb": 43}}, {"branches": 8, "range_cm-1": [368, 453], "kinetic_energy_percent": {"O": 98}}, {"branches": 12, "range_cm-1": [517, 595], "kinetic_energy_percent": {"O": 76, "P": 24}}, {"branches": 4, "range_cm-1": [922, 935], "kinetic_energy_percent": {"O": 96}}, {"branches": 12, "range_cm-1": [949, 1106], "kinetic_energy_percent": {"O": 58, "P": 42}}], "zero_point_energy_meV_per_atom": 73.3, "vibrational_free_energy_meV_per_atom": {"50 K": 72, "100 K": 69, "200 K": 53, "298 K": 31, "600 K": -73, "1000 K": -264}, "vibrational_entropy_J_per_K_mol_atoms": {"50 K": 4.3, "100 K": 10.1, "200 K": 18.9, "298 K": 25.5, "600 K": 39.8, "1000 K": 51.6}, "isochoric_heat_capacity_J_per_K_mol_atoms": {"50 K": 6.1, "100 K": 10.5, "200 K": 15.2, "298 K": 18.1, "600 K": 22.3, "1000 K": 23.9}, "isochoric_specific_heat_at_298_K_J_per_g_K": 0.289, "mean_on_site_force_constant_N_per_m": {"Pb": 92, "P": 943, "O": 293}, "rms_displacement_along_one_axis_at_298_K_Å": {"Pb": 0.126, "P": 0.095, "O": 0.129}, "rms_displacement_along_one_axis_at_0_K_Å": {"Pb": 0.039, "P": 0.043, "O": 0.065}, "rms_displacement_by_axis_at_298_K_Å": {"Pb": {"a": 0.101, "b": 0.131, "c": 0.142}, "P": {"a": 0.084, "b": 0.104, "c": 0.097}, "O": {"a": 0.115, "b": 0.135, "c": 0.138}}}, "measured": ["Measured: heat capacity 256 J/(mol K), or 19.7 J/(K·mol of atoms) (298.15 K).", "Measured: heat capacity 61.25 cal/(mol K) (298 K).", "Measured: standard entropy 353.1 J/(mol K) (single crystal, 298 K).", "Measured: standard entropy 353.2 J/(mol K) (298.15 K).", "Measured: standard entropy 84.4 cal/(mol K) (298 K)."], "structure": {"cell": {"a": 13.748, "b": 5.689, "c": 9.337, "beta": 102.5}, "sites": [["Pb", "4e", 0, 0.2124, 0.25], ["Pb", "8f", 0.1839, 0.3089, 0.6498], ["P", "8f", 0.103, 0.2486, 0.9473], ["O", "8f", 0.011, 0.2288, 0.5814], ["O", "8f", 0.1351, 0.4699, 0.8713], ["O", "8f", 0.1447, 0.2767, 0.1148], ["O", "8f", 0.1465, 0.0289, 0.8876]], "relaxed_in": "r²SCAN+rVV10", "starting_structure": "a measured one from the Crystallography Open Database"}, "ground_state": {"method": "r²SCAN+rVV10", "program": "dft", "energy_above_hull_meV_per_atom": 0, "magnetic_order": "none"}, "notes_on_the_results": {"notes": ["The zone's boundary is listed only where a wave doubles the cell. The softest mode there has 85% of its kinetic energy on Pb and 11% on O. Pb moves furthest.", "The displacements are rough, since they rest on long waves that slide layers, chains or molecules past one another."]}, "run_times": {"this_property": ["r²SCAN+rVV10 single point, 179 runs: from 8 s (26 atoms, 48 k-points) to 67 s (52 atoms, 24 k-points) on 16 vCPUs, summing to 94 min.", "r²SCAN DFPT permittivity and Born charges with their ground state (26 atoms, 30 k-points, further k-points of its own for the field's response): 35 s on 16 vCPUs (Intel Xeon).", "phonopy, phonon spectrum and thermal properties from given force constants (26 atoms): 11 s on 4 vCPUs (AMD EPYC).", "phonopy, phonon density of states from given force constants (26 atoms): 5 s on 4 vCPUs (AMD EPYC).", "phonopy, phonon dispersion from given force constants (26 atoms): 2 s on 4 vCPUs (AMD EPYC).", "Together these used 25 vCPU-hours."]}}